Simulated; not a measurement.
{"formula": "MgScAlO4", "space_group": "Imma", "property": "spin–orbit splittings at the band edges", "method": {"name": "r²SCAN with spin–orbit coupling", "program": "dft", "known_error": "In our tests on 11 semiconductors with no atom heavier than tellurium, r²SCAN's split-off energies were typically 5% under the measured ones (in Carrier and Wei, arXiv:cond-mat/0403409), while its gaps are usually too narrow, and its spin splittings have had only one test against measurement (Sakano et al., arXiv:1205.3005)."}, "notes": ["The bands, and so the gap, were made self-consistent with spin–orbit coupling, with no atom moved.", "The crystal has an inversion, which with time reversal keeps every level twofold, so no band's spins are split.", "The remaining notes are on the crystal's structure and ground state.", "The gap in r²SCAN is typically 20 to 30% too narrow, by our tests."], "caution": "The crystal's structure or ground state is in some doubt; see the notes after the results.", "structure": {"cell": {"a": 5.868, "b": 5.998, "c": 8.345}, "sites": [["Mg", "4c", 0.25, 0.25, 0.25], ["Sc", "4a", 0, 0, 0], ["Al", "4e", 0, 0.25, 0.6284], ["O", "8h", 0, 0, 0.7498], ["O", "8i", 0.2498, 0.25, 1.0001]], "relaxed_in": "r²SCAN", "starting_structure": "a calculated one from the Alexandria database"}, "values": {"r²SCAN_gap_without_the_coupling_eV": 4.33, "r²SCAN_gap_with_the_coupling_eV": 4.33, "valence_top_at": "Γ", "conduction_bottom_at": "Γ", "valence_spin_splitting_meV": 0, "valence_spin_splitting_coefficient_α_eV_Å": 0, "conduction_spin_splitting_meV": 0, "conduction_spin_splitting_coefficient_α_eV_Å": 0}, "ground_state": {"method": "r²SCAN", "program": "dft", "energy_above_hull_meV_per_atom": 78, "magnetic_order": "none"}, "notes_on_the_results": {"notes": ["Without the coupling, neither edge is a threefold level that lies clear of the other bands, so no split-off energy is given.", "The remaining notes are on the crystal's structure and ground state.", "Another structure of this formula, one from the Materials Project in space group R3m, lies 24 meV per atom below the crystal."]}, "run_times": {"this_property": ["r²SCAN+SOC single point with band energies (14 atoms, 4×4×4 k-mesh, with a search for the band edges over many further k-points): 8 s on 16 vCPUs (AMD EPYC)."]}}